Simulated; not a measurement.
{"formula": "La3Co2Al3", "space_group": "C2/m", "property": "optical response and colour of a metal", "method": {"name": "r²SCAN", "program": "dft", "known_error": "In our tests on 21 metals, its reflectance near 633 nm missed the measured one by 4 percentage points in the median, but by 19 to 28 in copper, TiN and AuAl₂, and in an earlier test by 38 in VN."}, "notes": ["The spectrum is that of independent particles, without local fields or spin–orbit coupling. The free electrons' damping isn't calculated, but taken as 0.1 eV. The transitions between bands are smeared by 0.1 eV, and their lifetimes, which would smooth peaks and dips, are left out.", "A reflectance is a flat surface's at normal incidence, and the colour is that of its mirror reflection in daylight. They and ε are means over polarisations. The film is free-standing and has that mean ε, and the sunlight is AM1.5G. The sphere is far smaller than the wavelength, and a value for a range is a mean over photon energy. The dip is the lowest clear local minimum from 390 to 750 nm, and its place is only rough.", "r²SCAN misplaces the f levels of La, so the transitions from or to them are unreliable.", "The lowest plasmon is taken as the first energy at which ε₁ rises through zero with an ε₂ under 2, or under 5 if that zero is sharp. The strongest peak of energy loss can lie far higher. Over 8 eV ε₁ often grazes zero, so the plasmon can be many eV wide, and another zero could have counted. Its energy hasn't been tested against measurement.", "The remaining notes are on the crystal's structure and ground state.", "r²SCAN puts the magnetic metals Cr, Fe and Co too low in energy beside many of their compounds, so one that has been made can seem unstable, most of all where that element is among its competing phases."], "values": {"unscreened_plasma_energy_of_free_electrons_eV": 2.41, "least_unscreened_plasma_energy_over_polarisations_eV": 1.9, "polarisation_of_plasmon_and_onset": "in the direction in which the crystal conducts best", "lowest_plasmon_eV": 13.31, "interband_onset_eV": null, "reflectance_percent": {"450 nm": 55, "550 nm": 53, "633 nm": 55, "650 nm": 55}, "permittivity_at_633_nm": {"ε1": 1.3, "ε2": 24}, "dip_in_reflectance": {"wavelength_nm": 510, "reflectance_percent": 51}, "interband_ε2": {"0.5 eV": 55, "0.75 eV": 47, "1 eV": 38, "1.25 eV": 31, "1.5 eV": 24, "2 eV": 23, "3 eV": 15, "5 eV": 7.2}, "colour_CIELAB": {"L*": 78, "a*": 3, "b*": -1, "C*": 3}, "sunlight_absorbed_by_an_opaque_piece_percent": 43, "daylight_through_a_10_nm_film_percent": 22, "width_of_hyperbolic_range_eV": 0.0, "absorption_of_a_small_sphere_in_water_um2_per_um3": {"400 to 700 nm": 14, "700 to 1350 nm": 5.1}, "mean_interband_ε2_from_800_to_2500_nm": 38}, "structure": {"cell": {"a": 16.234, "b": 4.485, "c": 4.967, "beta": 99.83}, "sites": [["La", "2a", 0, 0, 0], ["La", "4i", 0.1651, 0, 0.5571], ["Co", "4i", 0.2081, 0, 0.0708], ["Al", "2d", 0, 0.5, 0.5], ["Al", "4i", 0.3526, 0, 0.9735]], "relaxed_in": "r²SCAN", "starting_structure": "a calculated one from the Open Quantum Materials Database"}, "ground_state": {"method": "r²SCAN", "program": "dft", "energy_above_hull_meV_per_atom": 60, "magnetic_order": "none"}, "notes_on_the_results": {"notes": ["The free electrons' plasma energy is 2.41 eV (2.7 at 12° from c, 2.6 at 22° from a and 1.9 along b). The plasmon is given for light polarised in the direction in which the crystal conducts best. That polarisation's ε₁ first rises through zero at 0.34 eV, but with an ε₂ of 103 that is too damped to count as a plasmon. The lowest zero that is sharp, or has little loss, is the plasmon at 13.31 eV.", "For light polarised in the direction in which the crystal conducts best, the ε₂ of the transitions between bands is already over 1 at 0.3 eV, the lowest energy that is looked at, so no onset is given. A clear window, in which it stays under 1 just above the plasmon, is looked for only where the plasmon lies under 5 eV.", "At 633 nm, depending on the polarisation, the reflectance runs from 52 to 58%, a contrast of 6 points.", "The absorption of a small sphere of it in water has no strong, clear peak between 0.5 and 5 eV, but rises to 71 μm² per μm³ by 5 eV. The sphere's plasmon needs ε₁ near −3.5 and a small ε₂.", "From 0.3 eV, the lowest energy that is looked at, to 1.63 eV, ε₁ is negative for one polarisation and positive for another, and that is the widest of several such stretches. But to count as hyperbolic it has to be larger in size than ε₂ in both, and no such range is 0.05 eV wide. Within that stretch it comes nearest at 0.80 eV, where ε is −8.5 + 40i nearly perpendicular to the bc plane and 20 + 54i at 4° from c."]}, "run_times": {"this_property": ["r²SCAN single point with independent-particle optics (8 atoms, 336 k-points, 168-point k-mesh for the optics, 136 bands, k·p interpolation between the k-points): 1.8 min on 4 vCPUs (AMD EPYC)."]}}